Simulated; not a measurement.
{"material": "amorphous Si₁O₀.₄₄N₁.₀₄ on Ge", "family": "amorphous insulators on silicon, germanium and other cubic channels", "design": {"channel": "Ge", "host": "Si", "guest": "Si", "share": 0.4, "nitrogen": 0.7}, "what": "one periodic stack of amorphous Si₁O₀.₄₄N₁.₀₄ and Ge(001), with two interfaces", "formula": "Ge88N76O32Si65", "method": "A stack is periodic, with two abrupt interfaces on Ge(001), and has no native oxide, interlayer, hydrogen or fixed charge. The insulator has just enough extra anions to take the electrons of the faces' cut bonds. The insulator was melted and quenched between the faces by the learned potential PET-MAD, with every mass set to 25 u, under restraints that keep the channel whole, its back bonds free of anions, the anions apart and the film unpolarised. Then r²SCAN relaxed it for up to about eight steps at one k-point, with the channel's inner planes held, and lined up the two sides by the potentials at their atoms. The insulator's edges are medians over 5 cells of the glass alone, which PET-MAD quenched and r²SCAN relaxed. They are from PBE0 with 1/ε∞ of exact exchange, in one snapshot of PET-MAD's zero-point and 300 K vibrations. The channel's edges are HSE06's at r²SCAN's lattice, with the valence edge raised as spin–orbit coupling raises r²SCAN's. The code is our DFT code, but for the channel's lattice and spin–orbit shift and the glass's ε∞, which are VASP's.", "check_against_measurements": {"summary": "This method failed its check, against internal photoemission from one group on 12 channels and photoemission from seven groups on silicon. Between channels, a change in the insulator's conduction edge over the channel's valence edge was 0.68 eV off (root mean square), where 0.5 was allowed and predicting no change gives 0.70. A change of insulator was 0.69 eV off for electrons, against 0.64, and 0.87 for holes, against 0.92. Without silica, both were about twice as far off as predicting no change. Against internal photoemission, the conduction edges of insulators other than silica lay 0.5 eV too low on silicon, on average, and 0.5 eV too high on germanium. Barriers for holes were 0.7 eV too high on average, and Al₂O₃'s and HfO₂'s on silicon 0.9 to 2.3 eV too high. Nine of the alloy channels weren't compared, SiGe among them. The channel's gap, which the barrier for electrons subtracts, is unchecked, as are the density, the permittivity and the bonds.", "properties": {}}, "caveats": ["The potential feels no long-range field, and it sets where the ions near the interface end up, and so the interface's dipole. Melting eight pairs again in r²SCAN moved their mean barriers by up to 0.7 eV, and the standard errors leave that out.", "A stack has a gap if r²SCAN gives it over 0.3 eV at its one k-point. The others are averaged in, and the mean is unsound if they are the majority.", "By our own rule, a cell is partly crystallised if its cations' strongest Bragg peak is over half a perfect crystal's. Glassy ones have 0.15 to 0.4 of it, and some lie between.", "The hybrid's gaps of these glasses can miss those of real films by about 2 eV either way. Silica's is 9.9 eV against a measured 8.9 (Afanas'ev and Stesmans, 2000)."], "this_stack": {"electron_barrier_ev": null, "hole_barrier_ev": null, "r2scan_gap_at_one_k_point_ev": 0.057}, "mean_of_all_stacks": {"electron_barrier_ev": null, "hole_barrier_ev": null, "percent_with_a_gap": 10.0}, "partly_crystallised": false, "strongest_bragg_peak_of_the_cations": 0.159, "mean_atom_of_the_channel_faces": {"bonds_to_insulator_anions": 1.562, "bonds_to_insulator_cations": 0.125, "bonds_along_the_face": 0.25, "share_with_under_four_bonds": 0.25}, "largest_force_left_ev_angstrom": 0.287, "quench_ps": 13.8, "structure_from_learned_potential": {"lattice_angstrom": [[11.361, 0.0, 0.0], [0.0, 11.361, 0.0], [0.0, 0.0, 33.222]], "sites_fractional": [["Ge", 0.0004, 0.9406, 0.4412], ["Ge", 0.2738, 0.2846, 0.4095], ["Ge", 0.0126, 0.5152, 0.4502], ["Ge", 0.2018, 0.6933, 0.4306], ["Ge", 0.5698, 0.0559, 0.4196], ["Ge", 0.7267, 0.2086, 0.4209], ["Ge", 0.4911, 0.4781, 0.4255], ["Ge", 0.7697, 0.7524, 0.4229], ["Ge", 0.1145, 0.4032, 0.3832], ["Ge", 0.3909, 0.123, 0.3812], ["Ge", 0.1276, 0.8561, 0.3868], ["Ge", 0.3747, 0.6278, 0.3883], ["Ge", 0.6329, 0.3691, 0.3832], ["Ge", 0.896, 0.1065, 0.3912], ["Ge", 0.633, 0.8782, 0.3841], ["Ge", 0.8902, 0.6069, 0.3875], ["Ge", 0.0021, 0.2504, 0.345], ["Ge", 0.2499, 0.9949, 0.3444], ["Ge", 0.9988, 0.7447, 0.3424], ["Ge", 0.2556, 0.5086, 0.341], ["Ge", 0.5048, 0.2532, 0.339], ["Ge", 0.7614, 0.0021, 0.3425], ["Ge", 0.4999, 0.7521, 0.3441], ["Ge", 0.7547, 0.499, 0.3429], ["Ge", 0.125, 0.125, 0.2992], ["Ge", 0.375, 0.375, 0.2992], ["Ge", 0.125, 0.625, 0.2992], ["Ge", 0.375, 0.875, 0.2992], ["Ge", 0.625, 0.125, 0.2992], ["Ge", 0.875, 0.375, 0.2992], ["Ge", 0.625, 0.625, 0.2992], ["Ge", 0.875, 0.875, 0.2992], ["Ge", 0.0, 0.0, 0.2565], ["Ge", 0.25, 0.25, 0.2565], ["Ge", 0.0, 0.5, 0.2565], ["Ge", 0.25, 0.75, 0.2565], ["Ge", 0.5, 0.0, 0.2565], ["Ge", 0.75, 0.25, 0.2565], ["Ge", 0.5, 0.5, 0.2565], ["Ge", 0.75, 0.75, 0.2565], ["Ge", 0.125, 0.375, 0.2137], ["Ge", 0.375, 0.125, 0.2137], ["Ge", 0.125, 0.875, 0.2137], ["Ge", 0.375, 0.625, 0.2137], ["Ge", 0.625, 0.375, 0.2137], ["Ge", 0.875, 0.125, 0.2137], ["Ge", 0.625, 0.875, 0.2137], ["Ge", 0.875, 0.625, 0.2137], ["Ge", 0.0, 0.25, 0.171], ["Ge", 0.25, 0.0, 0.171], ["Ge", 0.0, 0.75, 0.171], ["Ge", 0.25, 0.5, 0.171], ["Ge", 0.5, 0.25, 0.171], ["Ge", 0.75, 0.0, 0.171], ["Ge", 0.5, 0.75, 0.171], ["Ge", 0.75, 0.5, 0.171], ["Ge", 0.125, 0.125, 0.1282], ["Ge", 0.375, 0.375, 0.1282], ["Ge", 0.125, 0.625, 0.1282], ["Ge", 0.375, 0.875, 0.1282], ["Ge", 0.625, 0.125, 0.1282], ["Ge", 0.875, 0.375, 0.1282], ["Ge", 0.625, 0.625, 0.1282], ["Ge", 0.875, 0.875, 0.1282], ["Ge", 0.9957, 0.0001, 0.0879], ["Ge", 0.2337, 0.2651, 0.0899], ["Ge", 0.9944, 0.5025, 0.079], ["Ge", 0.2561, 0.7424, 0.0879], ["Ge", 0.5016, 0.0049, 0.0861], ["Ge", 0.7485, 0.2542, 0.0816], ["Ge", 0.4985, 0.5086, 0.0858], ["Ge", 0.7507, 0.7533, 0.08], ["Ge", 0.1331, 0.3776, 0.0371], ["Ge", 0.3757, 0.1528, 0.055], ["Ge", 0.1269, 0.8701, 0.0521], ["Ge", 0.3687, 0.6212, 0.0402], ["Ge", 0.6175, 0.3917, 0.0398], ["Ge", 0.8872, 0.1257, 0.0419], ["Ge", 0.627, 0.8943, 0.0385], ["Ge", 0.8762, 0.6326, 0.0293], ["Ge", 0.0376, 0.2102, 0.9954], ["Ge", 0.2515, 0.0157, 0.0211], ["Ge", 0.0587, 0.746, 0.9967], ["Ge", 0.282, 0.4749, 0.9899], ["Ge", 0.4359, 0.3128, 0.0098], ["Ge", 0.7588, 0.0237, 0.9926], ["Ge", 0.4625, 0.7912, 0.0023], ["Ge", 0.7145, 0.5146, 0.9834], ["N", 0.897, 0.8866, 0.8848], ["N", 0.6265, 0.4631, 0.6662], ["Si", 0.6518, 0.5837, 0.499], ["O", 0.8995, 0.6862, 0.9241], ["N", 0.4496, 0.6455, 0.8811], ["N", 0.7656, 0.9065, 0.8059], ["Si", 0.5528, 0.0341, 0.5795], ["O", 0.7221, 0.4867, 0.5261], ["Si", 0.7976, 0.4271, 0.5631], ["N", 0.2358, 0.719, 0.7945], ["N", 0.1401, 0.5026, 0.547], ["Si", 0.7893, 0.9691, 0.6229], ["Si", 0.7588, 0.2127, 0.5771], ["N", 0.3864, 0.6967, 0.6736], ["O", 0.4668, 0.2127, 0.9704], ["Si", 0.2747, 0.8164, 0.7543], ["Si", 0.8679, 0.7179, 0.491], ["O", 0.8347, 0.7898, 0.7279], ["O", 0.7854, 0.5742, 0.7113], ["N", 0.5397, 0.9979, 0.9437], ["N", 0.5972, 0.8271, 0.6795], ["N", 0.8233, 0.4888, 0.8827], ["Si", 0.8936, 0.6191, 0.8789], ["N", 0.2067, 0.9333, 0.7792], ["Si", 0.5639, 0.1466, 0.9439], ["Si", 0.4525, 0.4018, 0.5959], ["Si", 0.5021, 0.6421, 0.565], ["Si", 0.1448, 0.1844, 0.6856], ["Si", 0.8871, 0.6508, 0.7317], ["Si", 0.5406, 0.9412, 0.8567], ["N", 0.2443, 0.7815, 0.474], ["Si", 0.882, 0.2621, 0.4974], ["Si", 0.6586, 0.5865, 0.6885], ["O", 0.8341, 0.7516, 0.5367], ["N", 0.6667, 0.7203, 0.659], ["N", 0.499, 0.2834, 0.6206], ["Si", 0.3973, 0.1741, 0.6386], ["Si", 0.3506, 0.7408, 0.6267], ["Si", 0.6529, 0.2722, 0.7996], ["O", 0.0952, 0.291, 0.5872], ["Si", 0.0116, 0.9734, 0.8698], ["Si", 0.4055, 0.5695, 0.7014], ["Si", 0.2814, 0.5682, 0.7865], ["N", 0.4114, 0.0591, 0.602], ["N", 0.9353, 0.0547, 0.8346], ["O", 0.0131, 0.6545, 0.7094], ["Si", 0.9059, 0.9529, 0.7959], ["N", 0.1903, 0.3071, 0.7109], ["N", 0.5825, 0.4413, 0.8763], ["N", 0.4111, 0.5039, 0.8095], ["N", 0.0924, 0.9705, 0.4865], ["O", 0.8607, 0.8498, 0.6104], ["N", 0.1447, 0.0836, 0.9842], ["N", 0.7306, 0.3884, 0.9471], ["Si", 0.2303, 0.9264, 0.4921], ["Si", 0.8836, 0.9178, 0.7116], ["N", 0.7439, 0.6611, 0.4684], ["Si", 0.1062, 0.2543, 0.4834], ["O", 0.3806, 0.4402, 0.6822], ["Si", 0.6904, 0.4811, 0.9075], ["O", 0.544, 0.205, 0.8997], ["Si", 0.903, 0.8314, 0.9317], ["O", 0.0704, 0.742, 0.6457], ["N", 0.9742, 0.61, 0.4956], ["N", 0.342, 0.033, 0.4857], ["O", 0.3785, 0.3753, 0.4374], ["N", 0.4124, 0.9422, 0.8779], ["N", 0.2143, 0.2015, 0.451], ["N", 0.5844, 0.0359, 0.4747], ["N", 0.3698, 0.6341, 0.5361], ["O", 0.0668, 0.0446, 0.9079], ["Si", 0.1431, 0.8361, 0.8121], ["N", 0.5985, 0.0544, 0.7414], ["N", 0.7249, 0.1429, 0.8076], ["Si", 0.1165, 0.1669, 0.6114], ["Si", 0.5024, 0.3148, 0.8731], ["Si", 0.4708, 0.9864, 0.7613], ["Si", 0.3446, 0.7621, 0.5124], ["Si", 0.6711, 0.0157, 0.7873], ["O", 0.5995, 0.6764, 0.5317], ["N", 0.54, 0.6225, 0.7203], ["O", 0.4596, 0.8187, 0.4872], ["N", 0.8125, 0.707, 0.8454], ["Si", 0.1444, 0.7492, 0.6054], ["N", 0.7008, 0.2196, 0.6764], ["N", 0.7379, 0.2279, 0.4771], ["N", 0.541, 0.9602, 0.8065], ["O", 0.2072, 0.7841, 0.713], ["N", 0.9943, 0.829, 0.7987], ["Si", 0.81, 0.2571, 0.9369], ["N", 0.4422, 0.2021, 0.6904], ["N", 0.4185, 0.8541, 0.7406], ["Si", 0.9312, 0.6975, 0.8136], ["O", 0.4685, 0.2258, 0.4988], ["Si", 0.0359, 0.0398, 0.5305], ["N", 0.0317, 0.8627, 0.9577], ["Si", 0.4068, 0.9181, 0.9269], ["N", 0.6449, 0.9446, 0.6086], ["O", 0.9079, 0.5172, 0.5708], ["N", 0.4614, 0.7832, 0.9476], ["N", 0.2406, 0.1785, 0.643], ["N", 0.8183, 0.1144, 0.6098], ["N", 0.3151, 0.4132, 0.5787], ["N", 0.7311, 0.3454, 0.6019], ["Si", 0.8474, 0.1452, 0.6601], ["Si", 0.7662, 0.8471, 0.8559], ["O", 0.7407, 0.3709, 0.8169], ["N", 0.6375, 0.1445, 0.5536], ["O", 0.1734, 0.1961, 0.784], ["N", 0.8214, 0.9981, 0.6735], ["O", 0.5503, 0.5187, 0.4726], ["N", 0.0164, 0.6124, 0.8468], ["N", 0.8136, 0.242, 0.8826], ["Si", 0.1303, 0.9812, 0.9458], ["O", 0.3721, 0.9197, 0.0078], ["Si", 0.5929, 0.8144, 0.6277], ["Si", 0.5438, 0.6987, 0.914], ["Si", 0.8468, 0.3681, 0.851], ["O", 0.5123, 0.9526, 0.543], ["N", 0.1624, 0.4651, 0.7873], ["Si", 0.6448, 0.3368, 0.6445], ["O", 0.8917, 0.0082, 0.7506], ["N", 0.6457, 0.5998, 0.9381], ["N", 0.9914, 0.3576, 0.4716], ["Si", 0.4886, 0.7622, 0.7067], ["Si", 0.449, 0.5139, 0.8617], ["O", 0.3158, 0.583, 0.7391], ["O", 0.0177, 0.8926, 0.6995], ["Si", 0.2767, 0.969, 0.5833], ["O", 0.2656, 0.9365, 0.9394], ["O", 0.3662, 0.0826, 0.7619], ["N", 0.1478, 0.0592, 0.5739], ["N", 0.998, 0.1647, 0.5029], ["Si", 0.797, 0.117, 0.8531], ["N", 0.5162, 0.2788, 0.8236], ["N", 0.251, 0.6417, 0.6066], ["Si", 0.2002, 0.3291, 0.7645], ["N", 0.5298, 0.5167, 0.5873], ["N", 0.9279, 0.5943, 0.7773], ["N", 0.9271, 0.9634, 0.5471], ["N", 0.4808, 0.7573, 0.5995], ["Si", 0.3465, 0.3175, 0.7067], ["N", 0.0153, 0.1704, 0.6559], ["Si", 0.3264, 0.1869, 0.49], ["N", 0.281, 0.881, 0.5392], ["Si", 0.0139, 0.5871, 0.5461], ["Si", 0.9209, 0.8304, 0.5658], ["N", 0.9443, 0.2475, 0.9563], ["N", 0.6326, 0.8183, 0.888], ["N", 0.0408, 0.7284, 0.5681], ["N", 0.7115, 0.1489, 0.9579], ["N", 0.6956, 0.0108, 0.8747], ["Si", 0.1883, 0.3582, 0.5583], ["N", 0.9719, 0.3714, 0.8262], ["N", 0.8441, 0.2936, 0.5445], ["N", 0.2222, 0.2696, 0.5185], ["Si", 0.4738, 0.9585, 0.4967], ["Si", 0.2718, 0.5563, 0.566], ["Si", 0.2226, 0.0743, 0.7624], ["N", 0.5869, 0.3048, 0.7539], ["O", 0.1291, 0.8968, 0.8562], ["Si", 0.6093, 0.1661, 0.5022], ["Si", 0.0223, 0.4973, 0.8089], ["N", 0.8896, 0.8273, 0.4543], ["N", 0.7787, 0.9008, 0.9542], ["N", 0.3499, 0.3378, 0.7571], ["Si", 0.0809, 0.7682, 0.6926], ["N", 0.2523, 0.8589, 0.6178], ["Si", 0.6662, 0.9395, 0.9208], ["Si", 0.4627, 0.3684, 0.7865], ["O", 0.3782, 0.3885, 0.8789], ["O", 0.1679, 0.076, 0.7169], ["Si", 0.5872, 0.1955, 0.7159]]}, "structure_after_r2scan": {"lattice_angstrom": [[11.361, 0.0, 0.0], [0.0, 11.361, 0.0], [0.0, 0.0, 33.222]], "sites_fractional": [["Ge", 0.9938, 0.9397, 0.4413], ["Ge", 0.2697, 0.2828, 0.4107], ["Ge", 0.005, 0.5145, 0.4524], ["Ge", 0.202, 0.6932, 0.4302], ["Ge", 0.5645, 0.0546, 0.4203], ["Ge", 0.7208, 0.206, 0.4215], ["Ge", 0.4873, 0.475, 0.4255], ["Ge", 0.7637, 0.7515, 0.4225], ["Ge", 0.1147, 0.3955, 0.3802], ["Ge", 0.3871, 0.1224, 0.3812], ["Ge", 0.123, 0.8551, 0.3878], ["Ge", 0.375, 0.6263, 0.389], ["Ge", 0.6306, 0.3676, 0.3838], ["Ge", 0.8913, 0.1061, 0.3923], ["Ge", 0.628, 0.8781, 0.3833], ["Ge", 0.8884, 0.6031, 0.3876], ["Ge", 0.9976, 0.2468, 0.3445], ["Ge", 0.2473, 0.9938, 0.3447], ["Ge", 0.9962, 0.7435, 0.3426], ["Ge", 0.2546, 0.5092, 0.3413], ["Ge", 0.5025, 0.2521, 0.3396], ["Ge", 0.7596, 0.0013, 0.3428], ["Ge", 0.4974, 0.7502, 0.3437], ["Ge", 0.7519, 0.498, 0.3428], ["Ge", 0.125, 0.125, 0.2992], ["Ge", 0.375, 0.375, 0.2992], ["Ge", 0.125, 0.625, 0.2992], ["Ge", 0.375, 0.875, 0.2992], ["Ge", 0.625, 0.125, 0.2992], ["Ge", 0.875, 0.375, 0.2992], ["Ge", 0.625, 0.625, 0.2992], ["Ge", 0.875, 0.875, 0.2992], ["Ge", 0.0, 0.0, 0.2565], ["Ge", 0.25, 0.25, 0.2565], ["Ge", 0.0, 0.5, 0.2565], ["Ge", 0.25, 0.75, 0.2565], ["Ge", 0.5, 0.0, 0.2565], ["Ge", 0.75, 0.25, 0.2565], ["Ge", 0.5, 0.5, 0.2565], ["Ge", 0.75, 0.75, 0.2565], ["Ge", 0.125, 0.375, 0.2137], ["Ge", 0.375, 0.125, 0.2137], ["Ge", 0.125, 0.875, 0.2137], ["Ge", 0.375, 0.625, 0.2137], ["Ge", 0.625, 0.375, 0.2137], ["Ge", 0.875, 0.125, 0.2137], ["Ge", 0.625, 0.875, 0.2137], ["Ge", 0.875, 0.625, 0.2137], ["Ge", 0.0, 0.25, 0.171], ["Ge", 0.25, 0.0, 0.171], ["Ge", 0.0, 0.75, 0.171], ["Ge", 0.25, 0.5, 0.171], ["Ge", 0.5, 0.25, 0.171], ["Ge", 0.75, 0.0, 0.171], ["Ge", 0.5, 0.75, 0.171], ["Ge", 0.75, 0.5, 0.171], ["Ge", 0.125, 0.125, 0.1282], ["Ge", 0.375, 0.375, 0.1282], ["Ge", 0.125, 0.625, 0.1282], ["Ge", 0.375, 0.875, 0.1282], ["Ge", 0.625, 0.125, 0.1282], ["Ge", 0.875, 0.375, 0.1282], ["Ge", 0.625, 0.625, 0.1282], ["Ge", 0.875, 0.875, 0.1282], ["Ge", 0.9908, 0.0051, 0.088], ["Ge", 0.2324, 0.2653, 0.0902], ["Ge", 0.9931, 0.5026, 0.0797], ["Ge", 0.2564, 0.7403, 0.0881], ["Ge", 0.4997, 0.0048, 0.0867], ["Ge", 0.7467, 0.2554, 0.082], ["Ge", 0.4967, 0.5097, 0.0858], ["Ge", 0.7477, 0.7574, 0.0808], ["Ge", 0.1297, 0.3774, 0.0379], ["Ge", 0.374, 0.1519, 0.0553], ["Ge", 0.132, 0.8794, 0.0551], ["Ge", 0.3651, 0.6179, 0.0398], ["Ge", 0.6112, 0.3866, 0.0404], ["Ge", 0.8739, 0.1225, 0.0397], ["Ge", 0.6197, 0.892, 0.0386], ["Ge", 0.8616, 0.627, 0.0304], ["Ge", 0.0323, 0.2131, 0.9956], ["Ge", 0.2499, 0.0196, 0.0202], ["Ge", 0.0103, 0.7817, 0.0073], ["Ge", 0.2773, 0.4707, 0.9897], ["Ge", 0.4286, 0.3118, 0.0103], ["Ge", 0.7399, 0.0205, 0.9913], ["Ge", 0.4554, 0.7894, 0.003], ["Ge", 0.6958, 0.5118, 0.9829], ["N", 0.8948, 0.8818, 0.8853], ["N", 0.6108, 0.4613, 0.6665], ["Si", 0.6445, 0.5829, 0.4988], ["O", 0.8828, 0.6855, 0.9258], ["N", 0.4408, 0.6486, 0.8784], ["N", 0.7543, 0.9091, 0.8053], ["Si", 0.539, 0.0376, 0.5796], ["O", 0.7156, 0.486, 0.5255], ["Si", 0.7875, 0.4262, 0.5633], ["N", 0.2217, 0.7191, 0.7943], ["N", 0.1286, 0.5007, 0.5473], ["Si", 0.7785, 0.97, 0.6227], ["Si", 0.7469, 0.2134, 0.5772], ["N", 0.3738, 0.6946, 0.6738], ["O", 0.4468, 0.2146, 0.9691], ["Si", 0.2568, 0.8161, 0.7539], ["Si", 0.8591, 0.7194, 0.491], ["O", 0.8203, 0.7904, 0.7274], ["O", 0.7709, 0.5739, 0.7125], ["N", 0.517, 0.9981, 0.9396], ["N", 0.5795, 0.8109, 0.677], ["N", 0.8074, 0.4919, 0.8825], ["Si", 0.8776, 0.6228, 0.8801], ["N", 0.1904, 0.9326, 0.7787], ["Si", 0.5418, 0.1459, 0.9424], ["Si", 0.441, 0.3977, 0.595], ["Si", 0.492, 0.6361, 0.5641], ["Si", 0.1296, 0.1841, 0.6859], ["Si", 0.8727, 0.6522, 0.7329], ["Si", 0.4971, 0.8924, 0.8536], ["N", 0.2363, 0.7807, 0.4745], ["Si", 0.8726, 0.2609, 0.4977], ["Si", 0.6435, 0.5787, 0.6916], ["O", 0.8235, 0.7542, 0.5364], ["N", 0.6489, 0.7206, 0.6608], ["N", 0.4872, 0.2811, 0.6208], ["Si", 0.3834, 0.173, 0.6394], ["Si", 0.3383, 0.7381, 0.6266], ["Si", 0.6374, 0.2716, 0.8002], ["O", 0.0824, 0.29, 0.5878], ["Si", 0.0037, 0.973, 0.8699], ["Si", 0.3891, 0.5654, 0.7017], ["Si", 0.2667, 0.5683, 0.7864], ["N", 0.3985, 0.0585, 0.6028], ["N", 0.9281, 0.0552, 0.8345], ["O", 0.9975, 0.652, 0.7102], ["Si", 0.895, 0.9556, 0.7955], ["N", 0.1744, 0.3068, 0.7113], ["N", 0.5662, 0.4405, 0.8763], ["N", 0.3973, 0.5055, 0.8084], ["N", 0.081, 0.9666, 0.4882], ["O", 0.8432, 0.8455, 0.6111], ["N", 0.1341, 0.0845, 0.985], ["N", 0.7156, 0.388, 0.9464], ["Si", 0.2202, 0.9253, 0.493], ["Si", 0.8726, 0.9183, 0.7113], ["N", 0.7353, 0.6619, 0.4682], ["Si", 0.0963, 0.252, 0.4839], ["O", 0.3657, 0.4375, 0.6821], ["Si", 0.6743, 0.4806, 0.907], ["O", 0.5252, 0.2048, 0.8984], ["Si", 0.8845, 0.8309, 0.9322], ["O", 0.0587, 0.7314, 0.6457], ["N", 0.9643, 0.6109, 0.4963], ["N", 0.3315, 0.0318, 0.4864], ["O", 0.3703, 0.3775, 0.4376], ["N", 0.3765, 0.9167, 0.877], ["N", 0.2055, 0.202, 0.4516], ["N", 0.5745, 0.0354, 0.4753], ["N", 0.3602, 0.6308, 0.5358], ["O", 0.0569, 0.0436, 0.9087], ["Si", 0.1291, 0.8353, 0.8121], ["N", 0.5818, 0.0545, 0.7441], ["N", 0.7089, 0.1427, 0.8097], ["Si", 0.1033, 0.166, 0.612], ["Si", 0.4838, 0.3156, 0.8726], ["Si", 0.4546, 0.9852, 0.7622], ["Si", 0.3356, 0.7608, 0.5129], ["Si", 0.6534, 0.0147, 0.7907], ["O", 0.5912, 0.6739, 0.5321], ["N", 0.5242, 0.6191, 0.7213], ["O", 0.4516, 0.8174, 0.4883], ["N", 0.7978, 0.7139, 0.8473], ["Si", 0.133, 0.7451, 0.6057], ["N", 0.6871, 0.22, 0.6771], ["N", 0.7285, 0.2266, 0.4776], ["N", 0.5227, 0.9483, 0.8076], ["O", 0.1924, 0.7812, 0.7125], ["N", 0.9803, 0.829, 0.799], ["Si", 0.7903, 0.2548, 0.9371], ["N", 0.4277, 0.2012, 0.6909], ["N", 0.4023, 0.8539, 0.7404], ["Si", 0.915, 0.7009, 0.815], ["O", 0.458, 0.2247, 0.4985], ["Si", 0.0256, 0.0386, 0.5318], ["N", 0.0098, 0.8673, 0.961], ["Si", 0.3871, 0.9092, 0.9269], ["N", 0.6324, 0.9467, 0.6087], ["O", 0.8968, 0.5173, 0.5715], ["N", 0.4464, 0.7785, 0.9481], ["N", 0.2269, 0.1782, 0.6437], ["N", 0.8045, 0.1156, 0.6105], ["N", 0.3037, 0.4106, 0.5785], ["N", 0.7198, 0.3457, 0.6023], ["Si", 0.8339, 0.1459, 0.6606], ["Si", 0.7573, 0.8597, 0.8564], ["O", 0.7257, 0.3712, 0.8169], ["N", 0.6255, 0.1455, 0.5539], ["O", 0.1576, 0.1965, 0.7843], ["N", 0.807, 0.9979, 0.6736], ["O", 0.5421, 0.5173, 0.4731], ["N", 0.9998, 0.6128, 0.8476], ["N", 0.8042, 0.2458, 0.8831], ["Si", 0.1155, 0.9819, 0.9475], ["O", 0.3679, 0.9198, 0.0081], ["Si", 0.5815, 0.8157, 0.6248], ["Si", 0.5284, 0.6968, 0.9142], ["Si", 0.83, 0.3713, 0.8513], ["O", 0.5008, 0.9533, 0.5437], ["N", 0.1468, 0.4658, 0.788], ["Si", 0.6313, 0.3337, 0.6441], ["O", 0.8872, 0.0082, 0.7499], ["N", 0.6285, 0.5981, 0.9378], ["N", 0.9832, 0.3566, 0.4725], ["Si", 0.47, 0.7578, 0.7088], ["Si", 0.4355, 0.5153, 0.8603], ["O", 0.299, 0.5825, 0.7387], ["O", 0.0033, 0.8886, 0.6966], ["Si", 0.2639, 0.9672, 0.584], ["O", 0.2487, 0.9308, 0.9425], ["O", 0.3505, 0.0811, 0.7631], ["N", 0.1361, 0.058, 0.5747], ["N", 0.9877, 0.1628, 0.5035], ["Si", 0.7919, 0.1183, 0.8538], ["N", 0.5, 0.2796, 0.8233], ["N", 0.2412, 0.6388, 0.6062], ["Si", 0.1848, 0.3291, 0.7647], ["N", 0.5205, 0.5116, 0.5869], ["N", 0.9113, 0.5963, 0.7786], ["N", 0.916, 0.9647, 0.5501], ["N", 0.4707, 0.7504, 0.5997], ["Si", 0.3304, 0.3155, 0.707], ["N", 0.001, 0.1696, 0.6561], ["Si", 0.3155, 0.1852, 0.4907], ["N", 0.2704, 0.8788, 0.54], ["Si", 0.0028, 0.5864, 0.5468], ["Si", 0.909, 0.8292, 0.5668], ["N", 0.9196, 0.2354, 0.9607], ["N", 0.6101, 0.8231, 0.8851], ["N", 0.0292, 0.7277, 0.5684], ["N", 0.6899, 0.1462, 0.9569], ["N", 0.7112, 0.0093, 0.8769], ["Si", 0.176, 0.356, 0.5588], ["N", 0.953, 0.373, 0.8243], ["N", 0.8335, 0.2931, 0.5448], ["N", 0.2112, 0.2661, 0.5196], ["Si", 0.464, 0.9577, 0.4973], ["Si", 0.261, 0.5534, 0.5656], ["Si", 0.2065, 0.0746, 0.7626], ["N", 0.5727, 0.3056, 0.7541], ["O", 0.1201, 0.8967, 0.856], ["Si", 0.5988, 0.1666, 0.5023], ["Si", 0.0072, 0.5016, 0.8091], ["N", 0.881, 0.8274, 0.454], ["N", 0.757, 0.8974, 0.9528], ["N", 0.3343, 0.338, 0.7572], ["Si", 0.0662, 0.7635, 0.6921], ["N", 0.2404, 0.856, 0.6183], ["Si", 0.6478, 0.9463, 0.9176], ["Si", 0.4483, 0.369, 0.786], ["O", 0.3616, 0.3924, 0.8778], ["O", 0.1532, 0.0755, 0.717], ["Si", 0.5719, 0.1956, 0.7166]]}, "definitions": "The barrier for holes is the channel's valence edge less the insulator's, and that for electrons is the insulator's conduction edge less the channel's. By our own rule, the glass's valence edge passes over one filled level for every 20 anions, which in oxides usually puts it 0.2 to 0.7 eV under the highest, and with nitrogen can put it further. Its conduction edge passes over up to as many empty levels that are spread over fewer than ten atoms.", "notes_on_the_results": {"why_null": "Most of this design's stacks have no gap, so charge can cross their interfaces and pin the line-up. The mean barriers are left null, as are those of each stack with no gap."}, "run_times": ["r²SCAN and HSE06 on the channel's crystal in our DFT code (8 atoms): 44 s on 16 vCPUs (Intel Xeon).", "melt, quench and vibrations of the glass with PET-MAD, 6 runs (129 atoms): 2,822 to 3,154 s each on 4 vCPUs (AMD EPYC).", "r²SCAN relaxation of the glass in our DFT code, 5 runs (129 atoms): 83 to 142 s each on 16 vCPUs (AMD EPYC, Intel Xeon).", "levels of the glass in our DFT code, once with HSE06 and twice with dielectric-dependent PBE0, 5 runs (129 atoms): 141 to 441 s each on 16 vCPUs (AMD EPYC, Intel Xeon).", "r²SCAN relaxation of the glass in our DFT code, with no result: 363 s on 16 vCPUs (Intel Xeon).", "melt and quench of the insulator on the channel with PET-MAD, 10 runs (261 atoms): 1,323 to 1,493 s each on 16 vCPUs (AMD EPYC).", "r²SCAN relaxation of the stack in our DFT code, 10 runs (261 atoms): 230 to 842 s each on 16 vCPUs (AMD EPYC, Intel Xeon)."]}